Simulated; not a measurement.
{"formula": "Ti3TaZn2", "space_group": "Pmmm", "property": "magnetic ground state among collinear orders", "method": {"name": "r²SCAN", "program": "dft", "known_error": "On metals with no moment on V to Ni or in an f shell in our tests, it told rightly whether a magnet has a net moment or is an antiferromagnet in 4 of 7, gave moments to 7 of 18 that have no magnetic order, and made weak magnets' moments several times too large. Its competing phases and elements may have used any of our builds. Put on one zero, their energies agreed within 0.13 meV per atom in nine of ten, but about one magnetic run in fifty ended in another state."}, "notes": ["The moments are spins alone, and a site's is that within a sphere whose radius is about 0.4 of its atom's shortest bond.", "A label such as Ti1 counts that element's sites, in the structure's order.", "The values with spin–orbit coupling rest on a further run, with no atom moved and the spins started along c. All the others leave it out.", "r²SCAN can give a metal moments that are too large, or that the real one lacks, and can choose the wrong order."], "caution": "Some of these results are doubtful; see the notes after them.", "values": {"magnetic_order": "antiferromagnetic", "kind_of_order_is_decided_in_this_method": true, "net_moment_μB_per_formula_unit": 0.0, "site_moments_μB": {"Ti1": [0.83, -0.83]}, "with_spin_orbit": {"sizes_of_spin_moments_μB": {"Ti": {"from": 0.0, "to": 0.83}}}, "without_it_on_the_same_k_points": {"sizes_of_spin_moments_μB": {"Ti": {"from": 0.0, "to": 0.83}}}, "list_of_orders_from_another_structure_or_filling": [{"order": "the ground state's order (spins opposed in half of the Ti1–Ti1 pairs at 3.24 Å)", "energy_meV_per_magnetic_atom": -20}, {"order": "spins opposed in all of the Ti1–Ti1 pairs at 3.24 Å (0.4 to 0.6 μB on Ti)", "energy_meV_per_magnetic_atom": -16.7}, {"order": "parallel spins", "energy_meV_per_magnetic_atom": 0}, {"order": "another order", "energy_meV_per_magnetic_atom": 5.2}]}, "structure": {"cell": {"a": 2.973, "b": 3.495, "c": 9.326}, "sites": [["Ti", "1a", 0, 0, 0], ["Ti", "2q", 0, 0, 0.3252], ["Ta", "1h", 0.5, 0.5, 0.5], ["Zn", "2t", 0.5, 0.5, 0.1652]], "relaxed_in": "r²SCAN", "starting_structure": "a calculated one from the Alexandria database"}, "ground_state": {"method": "r²SCAN", "program": "dft", "energy_above_hull_meV_per_atom": 36}, "notes_on_the_results": {"notes": ["By their coarse meshes of k-points, the list's energies can be several meV off.", "The runs in the list of orders had another structure, spin state or filling of the orbitals than the ground state, so their energies don't measure the coupling of its spins.", "The crystal's relaxation began in space group P4/mmm with 6 atoms in the primitive cell, and didn't keep that symmetry.", "Spins are parallel out to 2.97 Å, and opposed in all of the Ti1–Ti1 pairs at 3.50 Å and in all at 4.59 Å. The spins form alternating (011) layers, 3.3 Å apart. In the usual tetragonal axes of the undistorted crystal, they are (101) layers.", "This is the lowest state found from 13 collinear starts. The list's distances and energies, per magnetic atom, are from rougher runs with fewer k-points, on one structure from earlier in the search, far from the final one. With the two compared states relaxed and with the full k-points, this state lies 36 meV per magnetic atom below parallel spins. The list leaves out further states, from −13.5 up. The atoms that count as magnetic here are 1/3 of the Ti.", "Parallel spins gain 47 meV per magnetic atom by a distortion that changes the crystal's symmetry, to which an opposed order led, and the comparison allows for that."]}}